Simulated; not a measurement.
{"formula": "MgTiRhPt", "space_group": "F-43m", "property": "Bader charges", "method": {"name": "r²SCAN, with Bader's analysis of the density", "program": "our DFT code", "known_error": "In our tests on over 100 crystals, our DFT code's and VASP's mean charges of an element differed by 0.01 e in the median, and by about 0.3 e at most, in perchlorates, where our DFT code's match a calculation with all the electrons."}, "notes": ["A Bader charge is not an oxidation state: in a salt it's usually smaller, and in an alloy it also counts how the atoms share the space.", "Our own script averages the atoms' charges, and gives any maximum of the density on a bond between two like atoms of a non-metal or metalloid to those atoms.", "Electrons between the atoms, as in an electride, count as an atom's unless the density has a maximum there.", "The values leave out spin–orbit coupling."], "structure": {"cell": {"a": 6.218}, "sites": [["Mg", "4a", 0, 0, 0], ["Ti", "4b", 0.5, 0.5, 0.5], ["Rh", "4c", 0.25, 0.25, 0.25], ["Pt", "4d", 0.75, 0.75, 0.75]], "relaxed_in": "r²SCAN", "starting_structure": "a calculated one from the Alexandria database"}, "values": {"mean_charges_e": {"Mg": 1.61, "Ti": 1.57, "Rh": -1.26, "Pt": -1.92}, "mean_basin_volumes_Å3": {"Mg": 4.9, "Ti": 9.4, "Rh": 21.0, "Pt": 24.8}}, "ground_state": {"method": "r²SCAN", "program": "our DFT code", "energy_above_hull_meV_per_atom": 44, "magnetic_order": "none"}, "run_times": {"this_property": ["Our DFT code, r²SCAN single point with Bader charges (4 atoms, 15×15×15 k-mesh): 14 s on 4 vCPUs (AMD EPYC)."]}}